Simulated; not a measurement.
{"reaction": "Ru(Me-amd)2(CO)2 → Ru(Me-amd)2(CO) + CO", "what": "Loss of CO from dicarbonylbis(N,N'-dimethylacetamidinato)ruthenium as a neutral molecule, in the gas", "ligands": {"Me-amd": "N,N'-dimethylacetamidinato", "CO": "carbonyl"}, "about": "Each species is calculated as one uncharged molecule in vacuum, in its lowest form found, whatever its form in a real solid, liquid or vapour. Molecules are chosen to fill series, and some have never been made.", "series": ["Loss of CO from Ru(CO)2Z2 as a neutral molecule, in the gas"], "method": {"program": "The DFT code, in Gaussian basis sets, with all electrons and scalar relativity (X2C).", "structures": "Shapes, conformers and spins were searched with the learned potential OrbMol-v2. The lowest few of each spin were then relaxed in PBE0-D3(BJ), which also gave the harmonic vibrations. That used x2c-TZVPPall on C and H, and the energies' basis on other atoms.", "energies": "Single points on those structures, each with a search for lower electronic states, in x2c-TZVPPall (quadruple zeta from K on) with added diffuse functions, and with no counterpoise correction. Open shells are unrestricted, and so is a singlet where that lowers it. Each species has the spin that is lowest in ωB97M-V, which is the main method. ωB97M(2) is a double hybrid. Its second-order term can fail badly for a partly filled d shell, above all in the first row.", "CCSD(T)": "On restricted Hartree–Fock orbitals, in x2c-TZVPPall, plus MP2's change on going to x2c-QZVPPall with added diffuse functions. Hf to Hg instead have cc-pwCVTZ-PP and cc-pwCVQZ-PP, with core potentials. The valence is correlated, with any shells just under it, and the rest is frozen. It isn't extrapolated to a complete basis.", "thermal_terms": "An ideal gas at 1 bar, of rigid rotors with PBE0-D3(BJ)'s unscaled harmonic vibrations. The entropy of modes under about 100 cm⁻¹ is damped by Grimme's formula. Only one conformer counts, so entropies and free energies of floppy molecules are rough. All the methods share these terms, and the spin–orbit shift.", "charges_and_bond_orders": "Intrinsic charges and spin populations come from the DFT code's own form of intrinsic atomic orbitals, and bond orders are Wiberg–Mayer indices in similar orbitals.", "spin_orbit_coupling": "Its shift is that of self-consistent two-component PBE0, in a triple-zeta basis with spin–orbit core potentials on heavy atoms. A light degenerate radical has its first-order lowering instead, and a free F, Cl or Br atom has its hydride's shift plus that lowering (an atom's from the DFT code's built-in PBE atom)."}, "check_against_measurements": "On 25 measured binding enthalpies of neutral ligands (mostly CO on transition metals, and amines and ethers on group 13), ωB97M-V is off by a mean of 13 kJ/mol (12%), and misses the marks that were set beforehand. Its changes between like molecules are 52% off, and 23 of the 27 clear ones have the right sign. The other methods' mean errors are PBE0-D3(BJ) 14% (a miss), r²SCAN-D4 17% (a miss), ωB97M(2) 27% (a miss), CCSD(T) 9.9% on 18. CCSD(T)'s leaves out 2 cases with a free Cu atom or opposed spins, withheld by a rule made after this check showed that such values can be far off.", "check_of_the_search": "Of 139 random reactions that were searched again, with 2.5 times the effort and other random starts, 0 of 263 species and 2 of 32 saddles came out over 4 kJ/mol lower. The largest fall in a barrier was 41 kJ/mol (13%). The reaction enthalpies moved by a mean of 0.1 kJ/mol (0.04%). That leaves out 1 whose repeat hadn't ended.", "products_less_reactants": {"enthalpy_at_298_K_kJ_per_mol": {"ωB97M-V": 162.8, "PBE0-D3(BJ)": 186.5, "r²SCAN-D4": 202.4, "ωB97M(2)": 181.0, "CCSD(T)": 172.8}, "agreement": "The 5 values agree on its sign. They span 40 kJ/mol, or 24% of ωB97M-V's.", "its_parts_kJ_per_mol": {"ωB97M-V electronic energy": 171.6, "spin–orbit shift": -0.2, "PBE0-D3(BJ) zero-point energy": -12.3, "heating to 298 K": 3.8}, "PBE0-D3(BJ)_entropy_at_298_K_J_per_mol_K": 159, "ωB97M-V_Gibbs_energy_at_1_bar_kJ_per_mol": {"298 K": 115, "500 K": 82, "700 K": 49}, "D3(BJ)_dispersion's_part_of_PBE0's_value_kJ_per_mol": 18.8}, "the_broken_bond_in_PBE0-D3(BJ)": {"ligand": "CO", "distances_Å": {"Ru–C": 1.858}, "bond_order": 1.08, "relaxed_force_constant_N_per_m": 326, "ligand's_intrinsic_charge_e": -0.08, "ligand's_Bader_charge_e": -0.18, "electronic_energy_to_part_the_unrelaxed_fragments_kJ_per_mol": 249, "their_relaxation_afterwards_kJ_per_mol": {"the rest": -51, "the ligand": -3}}, "ceilings_on_the_rate": {"method": "A rough ceiling, as no path was searched: the equilibrium constant, times the rate at which the two products would rejoin if every collision of hard spheres 5 Å across did so, and at most kT/h. A barrier to rejoining, a change of spin or the need to line up makes the real rate lower, perhaps by powers of ten. It's the forward rate alone, in the high-pressure limit, so a small molecule at a reactor's pressure can be far slower, and a surface far faster. The rates aren't checked against measurements, and an error of 10 kJ/mol changes one 8-fold at 300 °C. The methods share their entropies, whose error can be tenfold too, and isn't in the spread.", "200 °C": {"log10_of_the_rate_per_s": {"ωB97M-V": 0.3, "PBE0-D3(BJ)": -2.3, "r²SCAN-D4": -4.0, "ωB97M(2)": -1.7, "CCSD(T)": -0.8}, "spread_across_methods_in_powers_of_ten": 4.4, "in_ωB97M-V": {"set_by": "the products' parting", "ΔH_kJ_per_mol": 162, "log10_of_the_prefactor_of_exp(−ΔH/RT)_per_s": 18.2}}, "300 °C": {"log10_of_the_rate_per_s": {"ωB97M-V": 3.5, "PBE0-D3(BJ)": 1.3, "r²SCAN-D4": -0.2, "ωB97M(2)": 1.8, "CCSD(T)": 2.5}, "spread_across_methods_in_powers_of_ten": 3.6, "in_ωB97M-V": {"set_by": "the products' parting", "ΔH_kJ_per_mol": 161, "log10_of_the_prefactor_of_exp(−ΔH/RT)_per_s": 18.2}}, "400 °C": {"log10_of_the_rate_per_s": {"ωB97M-V": 5.6, "PBE0-D3(BJ)": 3.8, "r²SCAN-D4": 2.6, "ωB97M(2)": 4.2, "CCSD(T)": 4.9}, "spread_across_methods_in_powers_of_ten": 3.1, "in_ωB97M-V": {"set_by": "the products' parting", "ΔH_kJ_per_mol": 161, "log10_of_the_prefactor_of_exp(−ΔH/RT)_per_s": 18.1}}}, "species": [{"species": "Ru(Me-amd)2(CO)2", "name": "dicarbonylbis(N,N'-dimethylacetamidinato)ruthenium", "formula": "C10H18N4O2Ru", "spin": "singlet", "spins_tried": ["singlet", "triplet", "quintet"], "starts_relaxed": {"by the learned potential": 46, "by DFT, until clearly higher": 6}, "in_PBE0-D3(BJ)": {"bonds_to_the_centre": [{"ligand": "Me-amd", "count": 2, "binds": "by 2 of its 2 possible donor atoms", "distances_Å": {"Ru–N": [2.08, 2.122]}, "sum_of_those_bonds'_orders": 0.82, "ligand's_intrinsic_charge_e": -0.33}, {"ligand": "CO", "count": 2, "distances_Å": {"Ru–C": 1.857}, "bond_order": 1.08, "relaxed_force_constant_N_per_m": 326, "ligand's_intrinsic_charge_e": -0.08}], "angles_degrees": {"C–Ru–C": [91], "C–Ru–N": [94, 95, 104, 166], "N–Ru–N": [62, 85, 97, 153]}, "centre's_charge_e": {"intrinsic": 0.82, "Bader": 1.23}, "dipole_moment_D": 4.41, "highest_filled_level_eV": -5.48, "orbital_gap_eV": 5.08, "zero_point_energy_kJ_per_mol": 737.0, "entropy_at_298_K_J_per_mol_K": 647, "strongest_harmonic_infrared_bands_[cm⁻¹,km/mol]": [[1587, 193], [1634, 474], [2054, 938], [2120, 824], [2978, 197]], "atoms_Å": "Ru 0.000 0.000 0.000; C -3.238 -0.487 -0.492; N -1.920 -0.121 -0.896; C -1.414 -0.320 -2.102; C -2.219 -0.710 -3.298; N -0.107 -0.152 -2.072; C 0.818 -0.254 -3.153; H -3.574 0.169 0.314; H -3.287 -1.518 -0.111; H -3.964 -0.405 -1.307; H -2.484 -1.769 -3.248; H -1.673 -0.542 -4.224; H -3.146 -0.138 -3.336; H 1.443 0.643 -3.207; H 0.322 -0.372 -4.120; H 1.490 -1.108 -3.018; C -0.545 -3.254 -0.288; N -0.283 -2.056 0.441; C -0.730 -1.798 1.659; C -1.351 -2.814 2.560; N -0.571 -0.518 1.932; C -0.904 0.172 3.135; H 0.265 -3.442 -0.995; H -1.475 -3.192 -0.872; H -0.626 -4.131 0.362; H -2.369 -3.040 2.231; H -0.781 -3.743 2.535; H -1.398 -2.467 3.589; H -0.053 0.764 3.483; H -1.737 0.866 2.975; H -1.190 -0.507 3.943; C 0.018 1.857 0.016; O 0.008 3.001 0.065; C 1.821 -0.039 0.364; O 2.950 -0.076 0.546"}}, {"species": "Ru(Me-amd)2(CO)", "name": "carbonylbis(N,N'-dimethylacetamidinato)ruthenium", "formula": "C9H18N4ORu", "spin": "singlet", "spins_tried": ["singlet", "triplet", "quintet"], "starts_relaxed": {"by the learned potential": 62, "by DFT, until clearly higher": 5}, "in_PBE0-D3(BJ)": {"bonds_to_the_centre": [{"ligand": "Me-amd", "count": 2, "binds": "by 2 of its 2 possible donor atoms", "distances_Å": {"Ru–N": [2.068, 2.093]}, "sum_of_those_bonds'_orders": 0.88, "ligand's_intrinsic_charge_e": -0.34}, {"ligand": "CO", "count": 1, "distances_Å": {"Ru–C": 1.75}, "bond_order": 1.58, "relaxed_force_constant_N_per_m": 503, "ligand's_intrinsic_charge_e": -0.08}], "angles_degrees": {"C–Ru–N": [95, 100], "N–Ru–N": [62, 114, 117, 165]}, "centre's_charge_e": {"intrinsic": 0.75, "Bader": 1.13}, "dipole_moment_D": 3.1, "highest_filled_level_eV": -5.01, "orbital_gap_eV": 3.99, "zero_point_energy_kJ_per_mol": 711.3, "entropy_at_298_K_J_per_mol_K": 609, "strongest_harmonic_infrared_bands_[cm⁻¹,km/mol]": [[1437, 197], [1569, 309], [1633, 418], [2012, 836], [2990, 254]], "atoms_Å": "Ru 0.000 0.000 0.000; C -2.025 -1.998 1.668; N -1.327 -0.780 1.418; C -1.306 0.306 2.161; C -2.052 0.530 3.435; N -0.516 1.211 1.595; C -0.452 2.587 1.975; H -1.330 -2.838 1.777; H -2.684 -2.236 0.827; H -2.641 -1.958 2.570; H -2.493 -0.387 3.816; H -2.851 1.258 3.277; H -1.385 0.937 4.197; H 0.515 3.003 1.687; H -0.559 2.727 3.056; H -1.225 3.191 1.481; C 2.355 1.844 -1.360; N 1.688 0.627 -1.016; C 1.884 -0.539 -1.622; C 3.006 -0.807 -2.569; N 0.937 -1.379 -1.265; C 0.779 -2.740 -1.661; H 1.862 2.368 -2.190; H 3.401 1.682 -1.643; H 2.349 2.520 -0.503; H 3.093 -1.863 -2.811; H 2.851 -0.253 -3.498; H 3.952 -0.470 -2.142; H -0.195 -2.885 -2.140; H 0.814 -3.410 -0.795; H 1.546 -3.070 -2.367; C -1.237 0.464 -1.148; O -2.051 0.785 -1.908"}}, {"species": "CO", "name": "carbon monoxide", "formula": "CO", "smiles": "[C-]#[O+]", "spin": "singlet"}], "run_times": ["search over shapes, conformers and spins, with the learned potential OrbMol-v2, 3 runs (2 to 35 atoms): 11 to 679 s each on 4 vCPUs (AMD EPYC, Intel Xeon).", "PBE0-D3(BJ) relaxations and vibrations, in the DFT code, 2 runs (33 to 35 atoms): 1,511 to 1,843 s each on 16 vCPUs (AMD EPYC).", "single points in four functionals, with PBE0's charges and bond orders, in the DFT code, 2 runs (33 to 35 atoms): 307 to 385 s each on 16 vCPUs (AMD EPYC).", "PBE0-D3(BJ) relaxations and vibrations, in the DFT code (2 atoms): 6 s on 4 vCPUs (AMD EPYC).", "single points in four functionals, with PBE0's charges and bond orders, in the DFT code (2 atoms): 9 s on 4 vCPUs (AMD EPYC).", "PBE0 single points without and with spin–orbit coupling, in the DFT code, 2 runs (33 to 35 atoms): 33 to 52 s each on 16 vCPUs (AMD EPYC).", "CCSD(T) in a triple-zeta basis, and MP2 in a quadruple-zeta one, in the DFT code, 2 runs (33 to 35 atoms): 109 to 153 s each on one H200.", "PBE0 single points without and with spin–orbit coupling, in the DFT code (2 atoms): 3 s on 4 vCPUs (AMD EPYC).", "CCSD(T) in a triple-zeta basis, and MP2 in a quadruple-zeta one, in the DFT code (2 atoms): 3 s on 4 vCPUs (AMD EPYC).", "PBE0-D3(BJ) single points of the two unrelaxed fragments, in the DFT code (33 atoms): 61 s on 16 vCPUs (AMD EPYC)."]}